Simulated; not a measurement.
{"formula": "BaSr3Ti4O12", "space_group": "I4mm", "property": "surface energy and band edges", "of": {"face": "(1 0 0)", "termination": "half a plane of Ti4O8, with BaSr3O4 at 1.97 Å beneath it as cut"}, "method": {"name": "r²SCAN on a slab, with HSE06 for the band edges that are marked so", "program": "dft", "known_error": "In our tests on ten faces, ionisation energies were on average 0.4 eV off in HSE06 and 0.8 in r²SCAN, and up to 1.1 and 1.7 too low (MgO), and seven faces' affinities 0.3 and 0.4 eV off on average, and up to 0.9 and 1.2; the surface energy is untested."}, "notes": ["Those differ slightly, which adds to the error of any difference between the runs, and can by itself fail a check.", "The cut leaves half of one plane on each side, and a face that ends in a whole plane can have very different values.", "The cut breaks 22.5 Sr–O (2.71 to 2.87 Å), 12.9 Ti–O (1.96 to 2.10 Å) and 3.2 Ba–O (2.77 Å) bonds per nm², for the two new faces together.", "The slab is bare and stoichiometric. A learned potential (PET-OMat) chose its cut and starting positions, from which r²SCAN relaxed it, with its middle held. A reconstruction may have been missed.", "The remaining notes are on the crystal's structure and ground state.", "The gap in r²SCAN is typically 20 to 30% too narrow, by our tests."], "values": {"surface_energy_J_per_m2": 1.29, "ionisation_energy_eV": 5.86, "electron_affinity_eV": 3.59, "ionisation_energy_hse06_eV": 6.49, "electron_affinity_hse06_eV": 3.15, "gap_at_face_eV": 2.26, "tensile_surface_stress_averaged_over_directions_N_per_m": 2.4, "outer_atoms_move_out_from_slab_middle_A": {"O": {"least": -0.11, "greatest": 0.15}, "Ti": -0.1}}, "structure": {"cell": {"a": 7.844, "c": 7.927}, "sites": [["Ba", "2a", 0, 0, 0.0004], ["Sr", "2a", 0, 0, 0.4955], ["Sr", "4b", 0, 0.5, 0.4962], ["Ti", "8c", 0.2497, 0.2497, 0.744], ["O", "8c", 0.2472, 0.2472, 0.5089], ["O", "8d", 0.2512, 0, 0.2589], ["O", "8d", 0.2527, 0, 0.7565]], "relaxed_in": "r²SCAN", "starting_structure": "an ordered model of a disordered alloy, made by putting other elements into a structure from the Materials Project or the Crystallography Open Database and relaxing it with the learned potential PET-OMat", "slab": {"atoms": 100, "thickness_A": 19.6, "surface_cell": {"a": 7.84, "b": 7.93, "gamma": 90.0}}}, "ground_state": {"method": "r²SCAN", "program": "dft", "energy_above_hull_meV_per_atom": 5, "magnetic_order": "none"}, "notes_on_the_results": {"notes": ["Another cut of this face gives 1.2 J/m², as the mean of its two sides."]}, "run_times": {"this_property": ["The learned potential PET-OMat, first guess at the structure, which DFT may not use (20 atoms): 9 s on 4 vCPUs (Intel Xeon).", "The learned potential PET-OMat, screening and relaxations of candidate slabs, 5 runs (at most 128 atoms): from 66 s (1 face) to 5.2 min (13 faces) on 16 vCPUs, summing to 11 min.", "r²SCAN single point, 16 runs: from 22 s (60 atoms, 9 k-points, cell with vacuum) to 2.6 min (60 atoms, 64 k-points, cell with vacuum) on 16 vCPUs (AMD EPYC), summing to 14 min.", "r²SCAN single point, 7 runs: from 12 s (20 atoms, 45 k-points) to 46 s (60 atoms, 4 k-points, cell with vacuum) on 4 vCPUs (AMD EPYC), summing to 3.1 min.", "r²SCAN relaxation in a fixed cell, 6 runs (9 k-points, cell with vacuum): from 40 s (60 atoms, 7 steps) to 1.8 min (100 atoms, 8 steps) on 16 vCPUs (AMD EPYC), summing to 6.5 min.", "r²SCAN single point with band energies, 3 runs (9 k-points, cell with vacuum): from 62 s (60 atoms, bands at 20 k-points) to 2.3 min (100 atoms, bands at 16 k-points) on 16 vCPUs (AMD EPYC), summing to 5.1 min.", "r²SCAN single point with band energies, 2 runs (20 atoms, bands at 1 k-point): 12 s (3×3×3 k-mesh) and 13 s (32 k-points) on 4 vCPUs (AMD EPYC).", "HSE06 single point (20 atoms, 32 k-points): 15 s on 16 vCPUs (AMD EPYC).", "HSE06 single point, 3 runs (4 k-points, cell with vacuum): from 7.0 min (40 atoms) to 16 min (60 atoms) on 16 vCPUs (AMD EPYC), summing to 36 min.", "r²SCAN single point, 2 runs (100 atoms, cell with vacuum): 2.5 min (9 k-points) and 5.3 min (49 k-points) on 16 vCPUs (AMD EPYC).", "Together these used 22 vCPU-hours.", "These runs were for 7 cuts of its faces together."]}}